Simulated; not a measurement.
{"formula": "TlDyIn2Cl6", "space_group": "R3", "property": "band gap", "method": {"name": "HSE06, without phonons or spin–orbit coupling, but for the values that name the coupling", "program": "our DFT code", "known_error": "In our tests on ten halides of Tl or Pb, HSE06 without spin–orbit coupling missed the measured gap by 0.3 eV on average, either way."}, "notes": ["HSE06's band edges were sought on its k-mesh, at points where the ground state's bands lie at or near their edges, and where its own levels pointed to a narrower gap. So a place that symmetry doesn't fix is usually taken from those bands, and is only rough.", "Real 4f levels can lie within the gap, and absorb light below it.", "In our tests on five halides of Tl or Pb, HSE06's gap with the coupling was 0.4 to 1.0 eV narrower than the measured one.", "Coordinates of k are in the reciprocal axes of the conventional cell.", "The remaining notes are on the crystal's structure and ground state.", "Dy is calculated as trivalent, with its 4f electrons held in the core, so their moment and levels are left out. Its PAW file is pslibrary's, regenerated with an added f projector that was set by agreement with VASP.", "The ground state's values with spin–orbit coupling are our DFT code's without it, plus the changes that VASP finds in r²SCAN, since our DFT code can't add it with our PAW files that hold 4f electrons in the core."], "caution": "The crystal's structure or ground state is in some doubt; see the notes after the results.", "values": {"band_gap_eV": 3.77, "gap_type": "indirect", "valence_top_at": "zone-boundary point k = (0, 0, 1.5)", "conduction_bottom_at": "near k = (0.44, −0.22, 1.33)", "least_direct_gap_eV": 3.88, "least_direct_gap_at": "near k = (0.32, −0.07, 1.44)", "band_gap_with_spin_orbit_eV": 3.61, "least_direct_gap_with_spin_orbit_eV": 3.72}, "structure": {"cell": {"a": 7.967, "c": 16.442}, "sites": [["Tl", "3a", 0, 0, 0], ["Dy", "3a", 0, 0, 0.4684], ["In", "3a", 0, 0, 0.2279], ["In", "3a", 0, 0, 0.748], ["Cl", "9b", 0.0208, 0.4167, 0.2124], ["Cl", "9b", 0.0817, 0.6673, 0.0291]], "relaxed_in": "r²SCAN+rVV10", "starting_structure": "a calculated one from the Alexandria database"}, "ground_state": {"method": "r²SCAN+rVV10", "program": "our DFT code", "energy_above_hull_meV_per_atom": 57, "band_gap_eV": 3.26, "band_gap_with_spin_orbit_eV": 3.1, "magnetic_order_without_4f_moments": "none"}, "notes_on_the_results": {"notes": ["The gap with spin–orbit coupling is HSE06's, less the 0.16 eV that the coupling takes from the gap in VASP's r²SCAN on this structure. That is only an estimate, and may be too wide, since VASP's band edges weren't searched for. The least direct gap with it is estimated in the same way. The coupling can't be added in our DFT code, since our PAW files with 4f electrons in the core are only scalar-relativistic.", "The remaining notes are on the crystal's structure and ground state.", "The crystal's relaxation moved far from the starting structure.", "The ground state's band edges weren't searched for again with spin–orbit coupling, so its gap with that may be too wide."]}, "run_times": {"this_property": ["Our DFT code, HSE06 single point with band energies (10 atoms, 3×3×3 k-mesh, bands at 5 k-points): 76 s on 16 vCPUs (Intel Xeon)."]}}